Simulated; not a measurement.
{"material": "amorphous SiO₂/largely crystalline HfO₂ with an oxide layer of 75% Ce and 25% Ta", "family": "dipole layers between amorphous silica and largely crystalline hafnia", "design": {"dopant": "Ce", "codopant": "Ta", "share": 25}, "added_cations_1e14_per_cm2": {"Ce": 5.44, "Ta": 1.81}, "method": "Learned potentials made this structure. NEP89 quenched the two films, and PET-MAD relaxed them, and then, with every mass set to 25 u, melted the middle of the stack at 5000 K, held it at 3200 K for 4.5 ps, cooled it to 1400 K in 9 ps and then to 100 K, and relaxed it. r²SCAN at 500 eV (PAW, Γ point, dipole correction) then relaxed it for up to 12 steps, towards 0.12 eV/Å. Atoms tagged 0 stayed where the potentials put them, and those tagged 2 moved as one body. The undoped stacks' and crystalline oxides' values were calculated beforehand in the DFT code, with the same PAW files. A threshold shift is the vacuum step of a blank, which is the same stack with a layer of HfO₂, less this stack's.", "check_against_measurements": "This method missed its check: for six elements, differences between mean shifts were 0.32 V off, where 0.25 was allowed and predicting no change gives 0.44. That supports a large change's direction, and not its size. The other quantities are unchecked. No measured shift was compared for Ce.", "limits": "There is no silicon channel, gate metal or fixed charge, and the layer was put at the interface by hand. The potentials have no explicit long-range electrostatics. PET-MAD's energies favour large dipoles more than r²SCAN's do, so it probably exaggerates differences between layers. The slab's free faces can set its gap. The melt's height is fixed by an assumed volume for each oxide, which the added thickness mostly repeats.", "note": "This is one small glass. Its step scatters from glass to glass by 0.6 to 1.2 V, depending on the layer, so only the mean of many is a prediction. A state's shares are as the DFT code divides it among the atoms, and another division would give other shares.", "zero_of_the_shifts": "The blank only adds HfO₂ to HfO₂, which should shift nothing, yet its vacuum step lies 0.26 ± 0.05 V from that of the stack with no layer, for an unknown cause. So the zero of these shifts is unsure by about that much, and those from the blank were mostly more negative than the measured ones.", "threshold_shift_of_all_cells_V": {"mean": -0.373, "standard_error": 0.055, "cells": 120, "mean_from_the_stack_with_no_layer": -0.098}, "r2SCAN": {"vacuum_step_hafnia_less_silica_eV": -0.306, "slab_gap_eV": 0.981, "highest_filled_state_shares": {"Si": 0.0, "O": 0.96, "Hf": 0.04, "Ce": 0.0, "Ta": 0.0}, "lowest_empty_state_shares": {"Si": 0.0, "O": 0.03, "Hf": 0.0, "Ce": 0.96, "Ta": 0.0}, "threshold_shift_V": -1.716, "largest_force_left_eV_per_angstrom": 0.111, "dopants": {"Ce": {"effective_coordination_number": 4.82, "oxygen_bond_angstrom": 2.229, "share_of_its_oxygens_on_Si": 0.35, "share_of_its_oxygens_on_Hf": 0.57}, "Ta": {"effective_coordination_number": 4.52, "oxygen_bond_angstrom": 1.92, "share_of_its_oxygens_on_Si": 0.2, "share_of_its_oxygens_on_Hf": 0.7}}, "Si_O_Si_bridges": 41, "oxygens_on_one_Si": 14, "O_O_bonds": 0}, "structure_from_the_learned_potentials": {"cell_angstrom": [10.5, 10.5, 30.0], "elements": "Si O Si O Si O Si Si O O O Si O Si O O O Si O O O O Si O Si O O O O Si O O O O O O Si Si Si Si Si O O O O O Si O O O O O O O O O Si O O O Si Si O O O Si O Si O O Si Si O O Hf Hf O O Hf O Hf O O O O Hf Hf O Hf O Hf O O Hf O O O O O Hf O Hf O O O O Hf O O O O Hf O O Hf O O Hf Hf O O Hf O Hf Hf O Hf O O O Hf O O O Hf O O O O O O Hf Hf O O Ce O O O Ta Ta Ce Ce O O Ce Ce O O O O O O O O O O Ce O", "tags": "0101000011111101111111011001100100101110100001111000001000010100110100101212211221211221122211122111212111112212111122111222121212212212221212221111111111111111111111111", "positions_angstrom": [[3.743, 9.258, 7.403], [5.123, 3.867, 10.892], [0.996, 9.025, 6.561], [3.494, 1.867, 11.005], [5.669, 6.847, 7.569], [3.729, 0.395, 7.616], [1.188, 6.043, 6.242], [9.689, 3.949, 6.01], [5.112, 0.988, 12.956], [1.734, 0.035, 12.195], [7.175, 5.623, 10.9], [8.708, 1.207, 9.496], [1.253, 8.403, 10.662], [1.421, 3.927, 10.849], [6.398, 7.084, 8.994], [7.083, 3.677, 12.519], [9.852, 5.58, 17.197], [6.166, 4.781, 11.781], [0.197, 4.682, 10.11], [8.997, 10.336, 10.287], [2.442, 2.056, 13.798], [1.942, 4.422, 12.281], [3.985, 4.706, 6.363], [6.385, 10.246, 14.716], [5.69, 10.384, 18.328], [5.349, 4.508, 5.437], [6.988, 3.467, 7.271], [8.545, 2.304, 10.712], [5.918, 1.28, 17.553], [10.188, 5.199, 8.676], [9.614, 4.097, 7.638], [0.971, 2.339, 10.939], [8.946, 6.193, 8.96], [3.477, 3.138, 6.601], [2.131, 6.768, 15.559], [4.702, 2.614, 8.683], [6.462, 6.194, 15.429], [6.561, 0.317, 13.224], [4.008, 3.105, 10.028], [4.295, 1.884, 7.299], [8.354, 2.656, 12.32], [2.595, 9.152, 6.253], [4.532, 5.652, 7.613], [8.241, 4.316, 5.305], [0.747, 9.041, 8.172], [2.681, 3.985, 9.769], [1.037, 9.011, 12.164], [8.277, 7.916, 10.724], [1.799, 3.732, 16.72], [8.18, 1.117, 6.267], [0.695, 7.567, 5.894], [9.844, 1.242, 8.276], [0.072, 10.287, 6.073], [0.232, 5.026, 5.424], [1.942, 0.244, 9.672], [2.716, 5.594, 5.838], [6.854, 4.629, 6.119], [5.634, 1.477, 6.486], [7.288, 1.22, 8.677], [3.917, 8.604, 15.23], [9.772, 1.103, 6.625], [8.594, 9.293, 11.454], [5.046, 8.304, 7.066], [3.22, 8.6, 8.796], [5.155, 5.416, 12.866], [7.714, 6.714, 9.856], [6.85, 6.189, 6.629], [1.795, 9.164, 9.366], [0.929, 5.877, 7.853], [10.278, 2.436, 5.826], [2.016, 1.126, 11.005], [7.044, 1.832, 7.181], [7.225, 9.719, 12.212], [3.142, 2.972, 22.682], [7.366, 8.873, 15.861], [1.893, 6.464, 24.269], [5.996, 4.718, 24.693], [4.952, 2.888, 15.38], [0.32, 8.665, 19.155], [0.746, 4.715, 24.695], [1.894, 2.966, 24.269], [4.28, 1.334, 21.032], [8.391, 2.966, 22.683], [9.711, 8.321, 21.06], [9.673, 4.581, 21.049], [9.805, 8.214, 23.165], [7.143, 2.966, 24.269], [0.084, 6.591, 19.46], [0.162, 2.758, 20.503], [0.749, 8.215, 24.689], [4.556, 8.218, 23.164], [5.67, 9.968, 22.879], [7.495, 5.573, 19.41], [1.039, 5.028, 18.446], [7.254, 6.793, 16.789], [0.748, 1.217, 24.692], [8.39, 6.469, 22.682], [1.176, 7.893, 17.494], [0.063, 5.558, 14.464], [3.553, 9.972, 20.562], [3.189, 4.72, 24.641], [8.916, 6.424, 20.607], [0.419, 6.463, 22.879], [4.674, 4.779, 20.908], [4.526, 8.248, 21.052], [8.989, 9.397, 18.838], [8.129, 9.755, 20.547], [0.641, 0.049, 17.894], [0.421, 2.967, 22.878], [3.14, 9.966, 22.681], [3.108, 4.52, 14.658], [9.806, 4.714, 23.166], [0.964, 9.837, 14.946], [2.89, 5.664, 17.911], [3.473, 3.135, 20.365], [2.887, 0.873, 16.4], [8.44, 1.22, 24.64], [1.892, 9.965, 24.266], [0.12, 6.922, 15.925], [9.583, 1.122, 20.976], [1.839, 9.229, 20.184], [9.806, 1.217, 23.165], [5.998, 1.216, 24.694], [7.142, 6.467, 24.268], [1.746, 1.909, 17.75], [3.19, 8.216, 24.639], [5.577, 6.626, 20.368], [3.19, 1.218, 24.634], [7.241, 7.808, 20.645], [8.437, 4.718, 24.637], [4.556, 4.718, 23.165], [0.219, 1.793, 15.946], [8.441, 8.217, 24.641], [8.39, 9.968, 22.683], [3.897, 4.244, 16.696], [5.669, 2.967, 22.88], [3.14, 6.467, 22.682], [5.998, 8.219, 24.692], [1.99, 8.152, 13.111], [0.417, 9.966, 22.879], [6.446, 10.432, 19.761], [4.558, 1.216, 23.163], [7.144, 9.967, 24.27], [5.669, 6.469, 22.878], [4.848, 6.043, 15.796], [3.534, 7.764, 17.282], [1.858, 1.69, 19.917], [0.124, 3.146, 18.577], [9.386, 8.512, 15.848], [7.604, 4.95, 17.561], [10.272, 0.014, 16.217], [4.18, 3.09, 13.339], [6.972, 2.175, 16.025], [6.156, 9.178, 17.356], [9.922, 9.124, 12.409], [3.042, 10.476, 14.604], [3.375, 6.655, 13.945], [8.371, 0.298, 16.163], [9.701, 3.131, 13.015], [4.928, 7.069, 18.633], [3.556, 2.926, 18.349], [4.114, 9.998, 18.611], [5.844, 4.362, 17.613], [7.77, 1.44, 13.276], [7.231, 4.76, 15.424], [8.261, 3.214, 17.346], [6.696, 7.466, 14.475], [0.808, 3.66, 14.391], [1.77, 4.263, 20.242]]}, "structure_after_r2SCAN": {"cell_angstrom": [10.5, 10.5, 30.0], "elements": "Si O Si O Si O Si Si O O O Si O Si O O O Si O O O O Si O Si O O O O Si O O O O O O Si Si Si Si Si O O O O O Si O O O O O O O O O Si O O O Si Si O O O Si O Si O O Si Si O O Hf Hf O O Hf O Hf O O O O Hf Hf O Hf O Hf O O Hf O O O O O Hf O Hf O O O O Hf O O O O Hf O O Hf O O Hf Hf O O Hf O Hf Hf O Hf O O O Hf O O O Hf O O O O O O Hf Hf O O Ce O O O Ta Ta Ce Ce O O Ce Ce O O O O O O O O O O Ce O", "tags": "0101000011111101111111011001100100101110100001111000001000010100110100101212211221211221122211122111212111112212111122111222121212212212221212221111111111111111111111111", "positions_angstrom": [[3.743, 9.258, 7.403], [5.174, 3.724, 10.956], [0.996, 9.025, 6.561], [3.534, 1.781, 11.029], [5.669, 6.847, 7.569], [3.729, 0.395, 7.616], [1.188, 6.043, 6.242], [9.689, 3.949, 6.01], [5.198, 0.857, 13.035], [1.77, -0.022, 12.215], [7.168, 5.488, 10.803], [8.715, 1.134, 9.495], [1.286, 8.356, 10.657], [1.446, 3.908, 10.889], [6.398, 7.084, 8.994], [7.184, 3.604, 12.524], [10.082, 5.404, 17.264], [6.238, 4.672, 11.779], [0.232, 4.657, 10.102], [8.992, 10.201, 10.19], [2.575, 1.949, 13.84], [1.976, 4.385, 12.326], [3.985, 4.706, 6.363], [6.578, 10.09, 14.746], [5.909, 10.17, 18.382], [5.349, 4.508, 5.437], [6.988, 3.467, 7.271], [8.608, 2.162, 10.777], [6.114, 1.079, 17.618], [10.188, 5.199, 8.676], [9.614, 4.097, 7.638], [1.011, 2.314, 10.985], [8.946, 6.193, 8.96], [3.477, 3.138, 6.601], [2.326, 6.625, 15.605], [4.702, 2.614, 8.683], [6.655, 6.032, 15.457], [6.667, 0.225, 13.281], [4.032, 3.034, 10.066], [4.295, 1.884, 7.299], [8.448, 2.569, 12.377], [2.595, 9.152, 6.253], [4.532, 5.652, 7.613], [8.241, 4.316, 5.305], [0.747, 9.041, 8.172], [2.728, 3.949, 9.833], [1.095, 8.944, 12.17], [8.26, 7.803, 10.814], [2.038, 3.506, 16.772], [8.18, 1.117, 6.267], [0.695, 7.567, 5.894], [9.844, 1.242, 8.276], [0.072, 10.287, 6.073], [0.232, 5.026, 5.424], [1.924, 0.226, 9.69], [2.716, 5.594, 5.838], [6.854, 4.629, 6.119], [5.634, 1.477, 6.486], [7.288, 1.22, 8.677], [4.065, 8.452, 15.224], [9.772, 1.103, 6.625], [8.641, 9.22, 11.431], [5.046, 8.304, 7.066], [3.22, 8.6, 8.796], [5.254, 5.325, 12.875], [7.703, 6.665, 9.857], [6.85, 6.189, 6.629], [1.795, 9.149, 9.368], [0.929, 5.877, 7.853], [10.278, 2.436, 5.826], [2.036, 1.085, 11.036], [7.044, 1.832, 7.181], [7.291, 9.704, 12.185], [3.438, 2.741, 22.755], [7.558, 8.713, 15.89], [2.189, 6.233, 24.342], [6.292, 4.488, 24.766], [5.125, 2.737, 15.415], [0.565, 8.474, 19.254], [1.043, 4.484, 24.768], [2.19, 2.735, 24.342], [4.565, 1.114, 21.089], [8.687, 2.735, 22.756], [9.977, 8.107, 21.12], [9.957, 4.361, 21.105], [10.101, 7.983, 23.238], [7.439, 2.736, 24.342], [0.341, 6.394, 19.519], [0.413, 2.533, 20.591], [1.045, 7.984, 24.762], [4.852, 7.987, 23.237], [5.966, 9.737, 22.952], [7.774, 5.36, 19.447], [1.287, 4.824, 18.555], [7.459, 6.616, 16.824], [1.045, 0.986, 24.765], [8.686, 6.239, 22.755], [1.414, 7.746, 17.559], [0.263, 5.45, 14.548], [3.821, 9.757, 20.661], [3.486, 4.489, 24.714], [9.183, 6.199, 20.682], [0.715, 6.232, 22.952], [4.971, 4.55, 20.973], [4.798, 8.032, 21.115], [9.245, 9.226, 18.91], [8.379, 9.542, 20.628], [0.864, -0.092, 17.977], [0.717, 2.736, 22.951], [3.436, 9.735, 22.754], [3.267, 4.393, 14.682], [10.102, 4.484, 23.239], [1.096, 9.669, 15.024], [3.079, 5.515, 17.912], [3.753, 2.928, 20.465], [3.07, 0.658, 16.443], [8.736, 0.989, 24.713], [2.188, 9.734, 24.339], [0.317, 6.786, 16.041], [9.856, 0.886, 21.029], [2.122, 9.014, 20.226], [10.102, 0.986, 23.238], [6.294, 0.986, 24.767], [7.438, 6.236, 24.341], [2.016, 1.714, 17.865], [3.487, 7.986, 24.712], [5.829, 6.423, 20.44], [3.486, 0.988, 24.707], [7.509, 7.575, 20.713], [8.733, 4.487, 24.71], [4.852, 4.487, 23.238], [0.351, 1.625, 15.946], [8.737, 7.986, 24.714], [8.686, 9.737, 22.756], [4.105, 4.085, 16.754], [5.966, 2.736, 22.953], [3.437, 6.236, 22.755], [6.295, 7.989, 24.764], [2.064, 8.082, 13.104], [0.713, 9.735, 22.952], [6.691, 10.175, 19.796], [4.854, 0.986, 23.236], [7.44, 9.736, 24.343], [5.966, 6.238, 22.95], [5.038, 5.897, 15.837], [3.781, 7.636, 17.343], [2.135, 1.489, 20.006], [0.386, 2.932, 18.657], [9.574, 8.354, 15.949], [7.833, 4.796, 17.6], [10.437, -0.131, 16.329], [4.324, 2.977, 13.398], [7.156, 2.014, 16.098], [6.315, 8.974, 17.366], [9.973, 9.082, 12.388], [3.12, 10.322, 14.606], [3.493, 6.546, 13.974], [8.526, 0.13, 16.259], [9.786, 3.046, 13.081], [5.147, 6.852, 18.702], [3.801, 2.764, 18.417], [4.336, 9.78, 18.675], [6.08, 4.16, 17.638], [7.835, 1.387, 13.364], [7.414, 4.598, 15.43], [8.507, 3.07, 17.319], [6.895, 7.306, 14.506], [0.945, 3.524, 14.482], [2.05, 4.058, 20.31]]}, "run_times": ["melt and quench of 2 cells with the learned potential PET-MAD, 64 runs (169 atoms): 2,068 to 5,326 s each on 4 vCPUs (AMD EPYC, Intel Xeon).", "r²SCAN relaxation, 127 runs (169 atoms): 461 to 5,617 s each on 16 vCPUs (AMD EPYC, Intel Xeon).", "HSE06 single point, 4 runs (169 atoms): 771 to 1,297 s each on 16 vCPUs (AMD EPYC, Intel Xeon)."]}